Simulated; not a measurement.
{"formula": "MgTe", "space_group": "F-43m", "property": "point defect", "of": {"defect": "interstitial H"}, "method": {"name": "r²SCAN+rVV10 supercell at one k-point, searched from several starting structures in PBEsol, corrected for its size, and set against HSE06's band edges", "program": "VASP 6.6.1, with our DFT code for the band edges and the permittivity, and pydefect 0.10.1 for the correction", "known_error": "Hydrogen's levels were 0.07 eV from measured ones on average in eight semiconductors, though in wide gaps it came out deep where a shallow state is also seen; formation energies were 0.5 eV off for Schottky and Frenkel pairs, nearly all in halides, and a like calculation of neutral oxygen vacancies was 0.8 eV off."}, "notes": ["Charges from +1 to −1 were calculated, in a supercell of 54 atoms whose images lie 13.7 Å apart. There, at one mean-value k-point, away from Γ, VASP relaxed eleven defect structures with PBEsol, and then, with r²SCAN+rVV10, the best at each charge that the defect held. A relaxation stops, often at its first step in the second functional, once it is predicted to gain under 4 meV more in the first or 8 meV in the second, and that gain is counted. One that runs out of steps may have up to 50 meV left. The size correction (after Kumagai and Oba) uses a static permittivity of 7.2.", "H₂ is taken as no richer than at 1000 K and 1 bar, and all else is at 0 K.", "The remaining notes are on the crystal's structure and ground state.", "The gap in r²SCAN+rVV10 is typically 20 to 30% too narrow, by our tests.", "With spin–orbit coupling a gap in r²SCAN+rVV10 is usually too narrow, so it needn't be nearer the real one than the gap without."], "caution": "Some of these results are doubtful; see the notes after them.", "structure": {"cell": {"a": 6.441}, "sites": [["Mg", "4a", 0, 0, 0], ["Te", "4c", 0.25, 0.25, 0.25]], "relaxed_in": "r²SCAN+rVV10", "starting_structure": "a calculated one from the Open Quantum Materials Database"}, "values": {"host_band_gap_eV": 3.33, "stable_charges": [1, -1], "transition_levels": [{"charges": "+1/-1", "above_valence_band_eV": 1.46, "below_conduction_band_eV": 1.87}], "formation_energy_with_fermi_level_at_valence_band_top_eV": {"+1": 0.7, "-1": 3.62}, "formation_energy_with_fermi_level_in_mid_gap_eV": 1.96, "growth_for_these_energies": {"favours_the_defect": "most", "chemical_potentials_from_elements_at_0_K_eV": {"H": -0.71}, "in_equilibrium_with": ["H₂ gas at 1000 K and 1 bar"]}}, "ground_state": {"method": "r²SCAN+rVV10", "program": "our DFT code", "energy_above_hull_meV_per_atom": 0, "magnetic_order": "none"}, "notes_on_the_results": {"notes": ["Aligned by the mean electrostatic potential, HSE06's valence-band top lies 0.27 eV below r²SCAN+rVV10's, and its conduction-band bottom 0.02 eV below r²SCAN+rVV10's, whose gap is 3.08 eV with the supercell's settings. These values leave out spin–orbit coupling, which narrows the ground state's gap by 0.26 eV. Unless it is said below, a deep level stays put while those edges move, so its depth changes by that edge's shift.", "The level (+1/−1) takes more than one electron at once (negative U), and there the charge 0 lies 0.13 eV higher with its hole self-trapped (and its self-interaction taken out).", "At a charge of +1, it has 1 Te at 1.69 Å. At a charge of −1, it has 3 Mg at 2.04 to 2.08 Å.", "The following capture's numbers are only for information, and aren't settled, since one of its two states is never stable. At a charge of 0 the defect can capture an electron from the conduction-band bottom, which frees 2.00 eV. The atoms then move, by 7.1 amu^½ Å in mass-weighted distance, and give 1.24 eV to phonons, so the emission peaks at 0.76 eV. Of that relaxation, 0.14 eV is the correction for the cell's size, mostly for the ions' polarisation beyond it. The motion and its forces are only those within the cell. By the forces that set off that motion, the phonons' mean energy is 57 meV, and so the Huang–Rhys factor is 22. That makes the band 0.63 eV wide at half its height in the cold, and 0.70 eV at 300 K. The two states' parabolas cross 0.12 eV up, which is the classical barrier to capture without light. Any error in HSE06's gap passes into these energies. This capture is at the level (0/−1), 1.33 eV above the valence-band top and 2.00 eV below the conduction-band bottom. That isn't among the levels above, since the state at a charge of 0 misses being stable by 0.13 eV where it comes nearest. In that state the hole traps itself. 37% of its orbital is on one Te, with 36% on one H nearby. The Te's 4 bonds to Mg, of 2.74 to 2.77 Å, lengthen by 0.06 Å. Of the atoms that hold it, one H and one Te close from 3.25 to 2.48 Å.", "With the Fermi level at the valence-band top, the formation energy is 2.29 eV at a charge of 0. By these runs that charge is never stable.", "Only the nearest neighbours are listed, so longer bonds may be left out. HSE06 often makes so wide a gap too narrow, by a few tenths of an eV or, in the widest, by over 2 eV, so levels may lie further from one edge or both than is given, and one just inside the true gap may be missed. The edges' error also passes into the formation energies of charged states, and of those with a shallow or localised carrier."]}, "run_times": {"this_property": ["Our DFT code, r²SCAN single point, 2 runs (2 atoms): 3 s (5×5×5 k-mesh) and 4 s (8×8×8 k-mesh) on 4 vCPUs (Intel Xeon).", "Our DFT code, r²SCAN single point with band energies, 3 runs (2 atoms): from 3 s (5×5×5 k-mesh, bands at 11 k-points) to 6 s (7×7×7 k-mesh, bands at 4 k-points) on 4 vCPUs, summing to 13 s.", "Our DFT code, HSE06 single point (2 atoms, 4×4×4 k-mesh): 6 s on 16 vCPUs (AMD EPYC).", "Our DFT code, r²SCAN DFPT Γ-point phonons, permittivity and Born charges with their ground state (2 atoms, 5×5×5 k-mesh, further k-points of its own for the field's response): 11 s on 4 vCPUs (AMD EPYC).", "pydefect, finite-size charge corrections, 20 runs: 2 to 4 s each on 4 vCPUs, summing to 48 s.", "Its runs, timed or not, include those on the perfect crystal, and any on an element, but not those behind its hull of competing phases."]}}